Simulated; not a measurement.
{"formula": "Ag2Mn3Br8", "space_group": "R-3m", "property": "band gap", "method": {"name": "HSE06, without phonons or spin–orbit coupling", "program": "dft", "known_error": "We have no test on such magnets, and in our tests on 44 magnetic insulators of 3d metals HSE06 missed the measured gap by 0.7 eV on average."}, "notes": ["Whether the gap is direct is judged in the zone of the magnetic cell, which is twice as large as the crystal's primitive cell and folds its bands.", "Excitations within a partly filled d shell can absorb light far below this gap.", "The remaining notes are on the crystal's structure and ground state.", "r²SCAN+U+rVV10 can choose the wrong magnetic order, or give one to a crystal that really has none."], "values": {"band_gap_eV": 3.68, "gap_type": "direct", "least_direct_gap_eV": 3.68, "sizes_of_the_largest_moments_within_atomic_spheres_μB": {"Mn": 4.56}}, "structure": {"cell": {"a": 7.713, "c": 20.293}, "sites": [["Ag", "6c", 0, 0, 0.3362], ["Mn", "9d", 0.5, 0, 0.5], ["Br", "6c", 0, 0, 0.0919], ["Br", "18h", 0.1632, 0.8368, 0.2426]], "relaxed_in": "r²SCAN+U+rVV10 (U = 1.7 eV on Mn)", "starting_structure": "a calculated one, made by putting other elements into a structure from the Materials Project or the Crystallography Open Database and relaxing it with the learned potential PET-OMat"}, "ground_state": {"method": "r²SCAN+U+rVV10", "program": "dft", "energy_above_hull_meV_per_atom": 34, "band_gap_eV": 2.92, "magnetic_order": "antiferromagnetic"}, "run_times": {"this_property": ["HSE06 single point with band energies (26 atoms, 16 k-points, bands at 2 k-points, spin-polarised): 72 s on 32 vCPUs (Intel Xeon)."]}}